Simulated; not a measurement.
{"material": "amorphous Ti₀.₆Ba₀.₄O₁.₆ on GaN", "family": "amorphous insulators on GaN and silicon carbide", "design": {"channel": "GaN", "host": "Ti", "guest": "Ba", "share": 0.4, "nitrogen": 0}, "what": "one cell of amorphous Ti₀.₆Ba₀.₄O₁.₆", "formula": "Ba15Ti23O61", "method": "Quenched from the melt with the learned potential PET-MAD, which also gave the vibrations, and relaxed with its cell in r²SCAN (our DFT code). The gap with vibrations is from one snapshot, so its difference from the gap at rest is noisy. A gap is at Γ. It passes over one filled level for every 20 anions, and up to as many empty ones that are spread over fewer than ten atoms. The optical permittivity is from r²SCAN in VASP.", "check_against_measurements": {"summary": "Barriers for holes were compared with 18 photoemission values from three groups, mostly of simple oxides on GaN. A change of insulator within one group's values was 0.63 eV off, against 1.03 eV for predicting no change, but among the metal oxides alone it was hardly better than predicting no change. Barriers for electrons failed the same check (1.6 eV off, no better than no change), and oxynitrides, the interface's own dipole and the other properties are unchecked.", "properties": {"barrier for holes": {"bar": "missed, with an error in a change of 0.63 eV, where 0.5 was allowed and predicting no change gives 1.03", "least_change_taken_as_resolved": "0.65 eV"}}, "failed": {"barrier for electrons": "an error in a change of 1.63 eV, against a bar of 0.50 and 1.60 for predicting no change"}}, "known_limit": "Against 12 measured cases on GaN and SiC, ten of this method's conduction edges were within about 0.8 eV, as often high as low. MgO's was about 3 eV too low, and that of an oxide of Al and Ti 1.5 eV too high. So a change in the barrier for electrons between insulators was no better than predicting none.", "caveats": ["By our own rule, a cell is partly crystallised if its cations' strongest Bragg peak is over half a perfect crystal's. Glassy ones have 0.15 to 0.4 of it, and some lie between.", "The hybrid's gaps of these glasses can miss those of real films by about 2 eV either way. Silica's is 9.9 eV against a measured 8.9 (Afanas'ev and Stesmans, 2000), and MgO's barriers on GaN are 2.3 eV for holes and 0.1 for electrons, against a measured 1.2 and 2.8 (Supardan and colleagues, 2019)."], "quench_ps": 14.1, "partly_crystallised": false, "density_g_cm3": 4.08, "optical_permittivity_zz": 3.518, "gap_ev": {"r2scan": 3.759, "hse06": 4.974, "dielectric_dependent_pbe0": 6.082, "dielectric_dependent_pbe0_with_vibrations": 6.005}, "cations": {"Ba": {"anions_around": 6.733, "median_bond_angstrom": 2.776}, "Ti": {"anions_around": 4.696, "median_bond_angstrom": 1.876}}, "largest_force_left_ev_angstrom": 0.041, "structure_from_learned_potential": {"lattice_angstrom": [[11.896, 0.0, 0.0], [0.0, 11.896, 0.0], [0.0, 0.0, 11.896]], "sites_fractional": [["O", 0.1469, 0.4944, 0.2164], ["Ba", 0.7762, 0.0892, 0.9289], ["Ti", 0.5367, 0.8705, 0.9603], ["O", 0.9684, 0.5924, 0.8074], ["O", 0.7553, 0.28, 0.0524], ["O", 0.1106, 0.0559, 0.7566], ["O", 0.8811, 0.4111, 0.66], ["Ba", 0.7067, 0.8191, 0.1888], ["O", 0.3186, 0.7812, 0.8118], ["O", 0.5454, 0.7553, 0.8625], ["Ti", 0.6556, 0.134, 0.6301], ["O", 0.1559, 0.2991, 0.7889], ["O", 0.4044, 0.5283, 0.2239], ["O", 0.9426, 0.0513, 0.0746], ["O", 0.6811, 0.2675, 0.3204], ["Ti", 0.2649, 0.601, 0.2123], ["O", 0.9516, 0.8451, 0.2156], ["O", 0.3275, 0.1916, 0.8764], ["Ti", 0.9859, 0.9059, 0.0759], ["O", 0.754, 0.6356, 0.3329], ["O", 0.2707, 0.703, 0.3185], ["Ba", 0.7747, 0.7323, 0.8459], ["O", 0.6102, 0.4034, 0.6322], ["O", 0.9462, 0.205, 0.847], ["Ti", 0.4765, 0.3961, 0.2652], ["O", 0.3471, 0.0935, 0.0846], ["O", 0.3525, 0.3213, 0.3159], ["O", 0.2698, 0.6731, 0.0834], ["Ti", 0.6122, 0.3101, 0.0541], ["Ti", 0.6519, 0.3321, 0.4494], ["Ba", 0.1298, 0.7226, 0.9024], ["Ti", 0.7414, 0.5027, 0.6213], ["O", 0.8566, 0.4629, 0.1998], ["O", 0.9772, 0.3364, 0.4194], ["O", 0.248, 0.5007, 0.7947], ["O", 0.1354, 0.9108, 0.0464], ["O", 0.1893, 0.2369, 0.1896], ["Ti", 0.0512, 0.1931, 0.743], ["O", 0.7403, 0.8198, 0.631], ["O", 0.1147, 0.5463, 0.5889], ["O", 0.6028, 0.0149, 0.542], ["Ti", 0.8904, 0.3114, 0.5434], ["Ba", 0.4608, 0.6352, 0.443], ["O", 0.3255, 0.4014, 0.5673], ["Ti", 0.9057, 0.9369, 0.3348], ["Ti", 0.4303, 0.1221, 0.9591], ["Ba", 0.9784, 0.5443, 0.3641], ["O", 0.3477, 0.6382, 0.6244], ["Ti", 0.4338, 0.2713, 0.6195], ["Ti", 0.2577, 0.5156, 0.6419], ["O", 0.5509, 0.4439, 0.3888], ["Ba", 0.3238, 0.9971, 0.7154], ["O", 0.4483, 0.9843, 0.8963], ["O", 0.7574, 0.2213, 0.5387], ["Ti", 0.6121, 0.8658, 0.5729], ["Ti", 0.7604, 0.7085, 0.474], ["O", 0.0337, 0.7654, 0.6785], ["O", 0.9957, 0.2039, 0.5997], ["O", 0.6038, 0.4392, 0.1605], ["O", 0.4797, 0.8239, 0.6413], ["Ti", 0.4281, 0.7154, 0.7447], ["Ba", 0.9369, 0.9557, 0.6169], ["O", 0.4877, 0.2609, 0.1677], ["Ti", 0.9962, 0.6244, 0.663], ["O", 0.2674, 0.384, 0.0026], ["Ba", 0.5796, 0.0815, 0.339], ["O", 0.9292, 0.8242, 0.9643], ["Ti", 0.1597, 0.3733, 0.117], ["Ba", 0.2955, 0.8849, 0.1834], ["Ti", 0.7299, 0.5327, 0.2053], ["Ba", 0.8847, 0.4102, 0.8989], ["Ba", 0.1784, 0.2387, 0.4487], ["Ba", 0.885, 0.2287, 0.2292], ["O", 0.3494, 0.0847, 0.3102], ["O", 0.7145, 0.6278, 0.0907], ["O", 0.8677, 0.6221, 0.5642], ["O", 0.7819, 0.0099, 0.2854], ["Ba", 0.1295, 0.1271, 0.9887], ["O", 0.5713, 0.1729, 0.9843], ["O", 0.656, 0.6189, 0.5569], ["Ti", 0.5628, 0.4464, 0.7808], ["O", 0.4938, 0.8212, 0.097], ["O", 0.7755, 0.4264, 0.4763], ["O", 0.862, 0.8253, 0.4369], ["O", 0.5861, 0.4014, 0.9306], ["Ba", 0.4865, 0.5938, 0.0224], ["O", 0.68, 0.9011, 0.9828], ["O", 0.7527, 0.064, 0.7148], ["O", 0.3254, 0.176, 0.5989], ["O", 0.6219, 0.8031, 0.4332], ["Ti", 0.2839, 0.3553, 0.8482], ["O", 0.5337, 0.1751, 0.712], ["O", 0.5345, 0.235, 0.5], ["Ti", 0.3426, 0.194, 0.2141], ["O", 0.4225, 0.3567, 0.7647], ["O", 0.4812, 0.5688, 0.7957], ["O", 0.9997, 0.029, 0.4004], ["O", 0.0335, 0.3392, 0.0566], ["O", 0.7125, 0.5225, 0.775]]}, "structure_after_r2scan": {"lattice_angstrom": [[11.588, 0.174, 0.082], [0.174, 12.156, 0.004], [0.082, 0.004, 11.957]], "sites_fractional": [["O", 0.1426, 0.5032, 0.2078], ["Ba", 0.771, 0.09, 0.9243], ["Ti", 0.5373, 0.8682, 0.9579], ["O", 0.966, 0.5904, 0.8057], ["O", 0.7575, 0.2746, 0.0581], ["O", 0.1058, 0.0565, 0.7595], ["O", 0.8827, 0.4103, 0.6577], ["Ba", 0.7209, 0.8151, 0.1806], ["O", 0.3147, 0.7777, 0.8059], ["O", 0.5477, 0.7557, 0.858], ["Ti", 0.6598, 0.1288, 0.6294], ["O", 0.1469, 0.2977, 0.7961], ["O", 0.4037, 0.5345, 0.2266], ["O", 0.9385, 0.0515, 0.0683], ["O", 0.6825, 0.2671, 0.3277], ["Ti", 0.2609, 0.6077, 0.2091], ["O", 0.9656, 0.8504, 0.2095], ["O", 0.3245, 0.1912, 0.8737], ["Ti", 0.9905, 0.9099, 0.068], ["O", 0.7538, 0.6339, 0.3337], ["O", 0.2633, 0.7083, 0.3141], ["Ba", 0.78, 0.737, 0.835], ["O", 0.609, 0.4078, 0.6348], ["O", 0.9341, 0.2085, 0.8443], ["Ti", 0.4727, 0.3994, 0.2667], ["O", 0.3478, 0.1014, 0.0853], ["O", 0.3413, 0.33, 0.3103], ["O", 0.2729, 0.6781, 0.081], ["Ti", 0.6126, 0.3124, 0.0565], ["Ti", 0.6479, 0.3326, 0.4546], ["Ba", 0.1298, 0.714, 0.904], ["Ti", 0.7387, 0.5039, 0.6184], ["O", 0.8599, 0.4571, 0.2097], ["O", 0.9826, 0.3328, 0.421], ["O", 0.2376, 0.4959, 0.795], ["O", 0.1424, 0.917, 0.0354], ["O", 0.1798, 0.2423, 0.188], ["Ti", 0.0465, 0.1932, 0.7441], ["O", 0.7395, 0.8164, 0.6208], ["O", 0.1191, 0.5479, 0.5857], ["O", 0.5973, 0.0157, 0.5427], ["Ti", 0.8921, 0.3107, 0.5442], ["Ba", 0.4588, 0.6418, 0.4372], ["O", 0.3213, 0.3885, 0.5752], ["Ti", 0.9122, 0.9314, 0.3337], ["Ti", 0.4301, 0.1238, 0.9567], ["Ba", 0.9815, 0.5373, 0.3706], ["O", 0.3574, 0.6252, 0.6262], ["Ti", 0.4328, 0.2666, 0.6293], ["Ti", 0.261, 0.5097, 0.6445], ["O", 0.5422, 0.442, 0.3931], ["Ba", 0.3209, 0.991, 0.7205], ["O", 0.45, 0.9856, 0.8982], ["O", 0.7575, 0.2223, 0.5436], ["Ti", 0.6071, 0.8678, 0.5674], ["Ti", 0.7605, 0.7098, 0.4739], ["O", 0.03, 0.7625, 0.6817], ["O", 0.9986, 0.2016, 0.599], ["O", 0.6051, 0.4392, 0.1634], ["O", 0.4752, 0.8196, 0.6369], ["Ti", 0.4304, 0.7108, 0.7429], ["Ba", 0.9451, 0.9531, 0.6129], ["O", 0.4893, 0.2647, 0.1725], ["Ti", 0.9976, 0.6242, 0.6631], ["O", 0.2692, 0.3823, 0.0042], ["Ba", 0.5794, 0.0867, 0.3398], ["O", 0.9316, 0.8234, 0.964], ["Ti", 0.1552, 0.378, 0.1162], ["Ba", 0.2933, 0.8877, 0.182], ["Ti", 0.731, 0.5307, 0.211], ["Ba", 0.8774, 0.4121, 0.8955], ["Ba", 0.1866, 0.2332, 0.4531], ["Ba", 0.8896, 0.2294, 0.2304], ["O", 0.3447, 0.0974, 0.3118], ["O", 0.7204, 0.6225, 0.0949], ["O", 0.8684, 0.6207, 0.5645], ["O", 0.7834, 0.0042, 0.2878], ["Ba", 0.1259, 0.1344, 0.9888], ["O", 0.5683, 0.1814, 0.9837], ["O", 0.6532, 0.6197, 0.5528], ["Ti", 0.5629, 0.4486, 0.7843], ["O", 0.4972, 0.8202, 0.0955], ["O", 0.774, 0.4243, 0.4768], ["O", 0.8681, 0.818, 0.4299], ["O", 0.5984, 0.4032, 0.9311], ["Ba", 0.4955, 0.5976, 0.0257], ["O", 0.683, 0.8989, 0.9768], ["O", 0.7592, 0.053, 0.7095], ["O", 0.3277, 0.1693, 0.6107], ["O", 0.6191, 0.8054, 0.4294], ["Ti", 0.2789, 0.3542, 0.8504], ["O", 0.5439, 0.1781, 0.7192], ["O", 0.531, 0.2356, 0.5059], ["Ti", 0.3388, 0.2017, 0.2124], ["O", 0.4232, 0.3577, 0.7717], ["O", 0.4749, 0.5679, 0.8078], ["O", 0.0059, 0.0184, 0.4031], ["O", 0.0294, 0.3474, 0.0512], ["O", 0.7095, 0.5285, 0.7714]]}, "run_times": ["r²SCAN and HSE06 on the channel's crystal in our DFT code (4 atoms): 11 s on 16 vCPUs (Intel Xeon).", "melt, quench and vibrations of the glass with PET-MAD, 6 runs (99 atoms): 2,505 to 2,643 s each on 4 vCPUs (AMD EPYC).", "r²SCAN relaxation of the glass in our DFT code, 6 runs (99 atoms): 275 to 1,051 s each on 16 vCPUs (Intel Xeon).", "levels of the glass in our DFT code, once with HSE06 and twice with dielectric-dependent PBE0, 6 runs (99 atoms): 404 to 877 s each on 16 vCPUs (Intel Xeon).", "melt and quench of the insulator on the channel with PET-MAD, 10 runs (281 atoms): 1,150 to 4,694 s each on 16 vCPUs (AMD EPYC).", "r²SCAN relaxation of the stack in our DFT code, 10 runs (371 atoms): 563 to 2,045 s each on 16 vCPUs (Intel Xeon)."]}